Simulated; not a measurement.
{"material": "amorphous Ge₂₈Sn₆Se₆₆", "family": "infrared chalcogenide glasses", "design": {"base": "Se", "second": "Sn", "second_percent": 6, "third": "Ge", "third_percent": 28, "fourth": null, "fourth_percent": 0}, "nominal_atomic_percent": {"Ge": 28.0, "Se": 66.0, "Sn": 6.0}, "method": "One cell of this glass, which learned potentials quenched from the melt and DFT then relaxed. One cell's values scatter about the glass's. The melts were cooled under a load, which was chosen to bring six trial glasses near their measured densities. So fast a quench leaves more disorder than a real glass has, and the composition may really crystallise or unmix. VASP then calculated the cells in r²SCAN+rVV10 at one k-point, without spin. A cell counts as relaxed if no force is over 0.15 eV/Å. A learned potential proposes how the ions follow a strain or a field, and directions in which it slides are pinned. That can leave one cell's modulus a fifth too high. The moduli are Voigt's averages, an upper bound. Neighbours are counted within 0.4 Å of the sum of their covalent radii but not across four-membered rings, and their means are over the atoms. The mean bond length averages each kind of bond's median. The formation energy is from the elements' crystals and molecules, whose runs had their own cutoff and k-meshes, with no correction. The electrons' responses are plain r²SCAN's. The spectrum is of independent electrons on a finer mesh, with the empty bands raised by HSE06's shift. Tauc's line is fitted where α is 100,000 to 400,000 per cm. The index is at 1550 nm, from that spectrum alone. The index leaves out the defects' absorption, below the Tauc gap or under 0.25 eV in r²SCAN. A nearly gapless cell's index can be a fifth from the others'.", "check_against_measurements": {"summary": "Against measurements on chalcogenide films and glasses, this method's mean error, and its root-mean-square error in a change, were: density 3% low and 4% (32 cases, and 1 with no value); Young's modulus 14% low and 20% (32 cases); index 7% high and 11% (18 cases); dielectric constant κ 4% high and 24% (8 cases, and 2 with no value); Tauc gap 22% low and 29% (27 cases). Over amorphous materials of all sorts, they were 1% high and 2% for 50 bond lengths, and 1% high and 13% for 53 coordination numbers. Between like materials the Tauc gap did no better than predicting no change. There were too few cases to judge dielectric constant κ. No formation energy or thermal conductivity was compared.", "properties": {"density": {"bar": "met", "least_change_taken_as_resolved": "10%"}, "Young's modulus": {"bar": "missed, with an error in a change of 20%, against a bar of 13% and 44% for predicting no change", "least_change_taken_as_resolved": "22%"}, "refractive index": {"bar": "missed, with an error in a change of 11%, against a bar of 3.5% and 22% for predicting no change", "least_change_taken_as_resolved": "13%"}, "mean bond length": {"bar": "missed, with an error in a change of 2.7% among films, against a bar of 2% and 22% for predicting no change", "least_change_taken_as_resolved": "4%"}, "mean coordination number": {"bar": "missed, with an error in a change of 13% (15% among films), against a bar of 10% and 69% for predicting no change", "least_change_taken_as_resolved": "17%"}}, "failed": {"Tauc gap, between like materials": "an error in a change of 29%, against a bar of 9% and 24% for predicting no change"}}, "atoms_in_the_cell": {"Ge": 28, "Se": 66, "Sn": 6}, "density_g_per_cm3": 4.4, "youngs_modulus_gpa": 16.126, "mean_coordination": 2.66, "mean_bond_length_angstrom": 2.431, "formation_energy_ev_per_atom": -0.224, "static_dielectric_constant": 9.928, "refractive_index": 2.572, "tauc_gap_ev": 1.177, "bulk_modulus_gpa": 13.565, "shear_modulus_gpa": 6.193, "electronic_dielectric_constant": 6.429, "hse06_gap_between_levels_at_gamma_ev": 1.443, "failures": [], "structure_from_the_learned_potential": {"cubic_cell_side_angstrom": 14.342, "positions_angstrom": {"Ge": [[1.858, 3.439, 13.119], [2.241, 5.343, 10.058], [3.57, 10.463, 7.46], [4.604, 7.565, 7.99], [8.369, 12.619, 6.285], [2.383, 2.444, 5.717], [8.104, 1.888, 11.045], [13.792, 2.139, 0.069], [5.66, 8.617, 13.398], [12.769, 11.154, 2.5], [11.741, 0.466, 2.823], [9.757, 3.766, 8.581], [4.7, 13.671, 5.734], [7.904, 6.191, 3.08], [10.52, 6.627, 4.794], [14.114, 0.845, 5.495], [13.511, 7.507, 2.931], [1.66, 9.814, 2.081], [8.727, 8.77, 12.991], [3.57, 11.671, 14.285], [10.841, 6.612, 8.362], [10.145, 0.365, 8.581], [0.487, 10.687, 9.57], [4.858, 5.215, 5.058], [14.03, 7.826, 9.172], [5.276, 5.662, 1.342], [10.173, 1.589, 14.049], [4.376, 2.247, 10.894]], "Se": [[4.445, 10.415, 12.395], [4.848, 14.148, 3.385], [11.913, 7.5, 10.213], [4.242, 3.657, 2.144], [11.124, 12.581, 3.43], [7.378, 9.076, 0.617], [4.205, 3.074, 13.12], [1.19, 5.511, 12.179], [5.53, 7.018, 3.405], [0.61, 1.534, 12.436], [8.887, 4.865, 4.791], [0.654, 5.819, 8.351], [2.602, 11.716, 9.243], [12.148, 1.29, 9.256], [0.913, 8.77, 10.931], [11.818, 3.356, 13.707], [6.995, 8.079, 11.459], [8.592, 14.253, 4.572], [1.519, 7.771, 3.278], [3.276, 11.781, 5.52], [0.907, 9.546, 14.173], [0.374, 2.606, 6.98], [13.919, 9.622, 7.624], [4.118, 6.881, 14.028], [12.62, 5.651, 4.169], [5.785, 3.358, 3.896], [3.955, 10.371, 1.907], [10.052, 3.276, 10.902], [12.104, 1.819, 4.686], [8.559, 10.463, 5.331], [11.722, 4.563, 7.589], [13.94, 13.116, 6.492], [2.656, 8.323, 6.897], [8.54, 14.07, 10.287], [8.845, 2.011, 7.331], [4.191, 14.313, 10.513], [10.668, 8.153, 6.604], [6.074, 5.971, 6.9], [6.353, 13.146, 7.43], [10.17, 6.871, 12.986], [9.563, 7.918, 2.976], [12.365, 9.319, 3.963], [7.57, 5.111, 0.983], [7.766, 12.869, 0.521], [11.17, 14.166, 12.908], [4.211, 6.689, 10.187], [2.567, 4.851, 5.373], [0.658, 11.738, 3.038], [4.515, 13.781, 0.022], [6.406, 3.16, 9.977], [13.093, 7.093, 0.674], [10.361, 12.615, 7.531], [1.01, 3.668, 0.988], [8.602, 5.899, 8.982], [12.141, 10.592, 0.284], [9.53, 10.744, 12.019], [9.791, 1.588, 2.016], [7.89, 2.081, 13.405], [13.589, 0.177, 1.373], [5.721, 9.665, 8.148], [6.626, 10.628, 4.034], [1.578, 1.15, 3.914], [4.12, 1.352, 6.917], [1.297, 11.807, 13.656], [2.65, 3.079, 9.477], [13.361, 12.223, 10.439]], "Sn": [[7.068, 12.946, 2.989], [0.15, 14.193, 8.928], [10.149, 12.125, 14.145], [8.1, 5.338, 11.86], [10.938, 5.675, 1.178], [5.96, 13.077, 12.186]]}}, "structure_relaxed_by_dft": {"cubic_cell_side_angstrom": 14.427, "positions_angstrom": {"Ge": [[1.818, 3.424, 13.101], [2.283, 5.365, 10.039], [3.601, 10.512, 7.438], [4.616, 7.581, 7.914], [8.429, 12.648, 6.372], [2.411, 2.421, 5.72], [8.137, 1.994, 11.171], [13.828, 2.107, 14.419], [5.667, 8.713, 13.486], [12.875, 11.212, 2.547], [11.842, 0.469, 2.81], [9.834, 3.791, 8.614], [4.759, 13.747, 5.74], [7.846, 6.211, 3.626], [10.83, 6.546, 4.792], [14.214, 0.791, 5.497], [13.652, 7.672, 2.965], [1.681, 9.915, 1.991], [8.769, 8.83, 13.162], [3.583, 11.797, 14.286], [10.981, 6.561, 8.361], [10.183, 0.383, 8.731], [0.54, 10.732, 9.62], [4.638, 5.424, 4.899], [14.108, 7.84, 9.269], [5.237, 5.886, 1.42], [10.228, 1.553, 14.15], [4.406, 2.271, 10.914]], "Se": [[4.469, 10.509, 12.404], [4.986, 14.207, 3.394], [11.981, 7.489, 10.274], [4.261, 3.753, 2.0], [11.239, 12.671, 3.457], [7.35, 9.208, 0.64], [4.167, 3.085, 13.147], [1.237, 5.53, 12.169], [4.798, 7.258, 3.341], [0.574, 1.502, 12.428], [9.458, 4.663, 4.807], [0.681, 5.877, 8.357], [2.64, 11.792, 9.22], [12.216, 1.196, 9.464], [0.96, 8.804, 10.982], [11.843, 3.306, 13.833], [7.06, 8.047, 11.626], [8.676, 14.278, 4.66], [1.596, 7.832, 3.098], [3.34, 11.845, 5.497], [0.918, 9.67, 14.17], [0.425, 2.505, 7.035], [13.996, 9.65, 7.72], [4.136, 6.975, 14.016], [12.994, 5.733, 4.177], [5.686, 3.553, 3.853], [3.984, 10.51, 1.82], [10.038, 3.372, 10.972], [12.253, 1.848, 4.65], [8.691, 10.49, 5.412], [11.949, 4.458, 7.836], [13.952, 13.159, 6.5], [2.647, 8.39, 6.881], [8.508, 14.235, 10.413], [8.951, 1.986, 7.392], [4.258, 14.416, 10.522], [11.074, 8.098, 6.593], [5.966, 5.939, 6.784], [6.375, 13.18, 7.461], [10.145, 6.891, 13.197], [9.773, 7.844, 3.074], [12.657, 9.484, 4.145], [7.527, 5.39, 1.115], [7.767, 12.99, 0.558], [11.155, 14.162, 13.016], [4.234, 6.735, 10.135], [2.411, 4.808, 5.367], [0.706, 11.884, 2.905], [4.549, 13.901, 14.389], [6.427, 3.292, 10.15], [13.068, 7.276, 0.751], [10.353, 12.676, 7.731], [0.929, 3.703, 0.867], [8.718, 5.906, 8.747], [12.048, 10.54, 0.415], [9.604, 10.791, 12.206], [9.845, 1.519, 2.041], [7.952, 2.128, 13.552], [13.661, 0.153, 1.316], [5.749, 9.679, 8.104], [6.78, 10.621, 4.076], [1.61, 1.089, 3.929], [4.219, 1.382, 6.875], [1.31, 11.914, 13.617], [2.657, 3.071, 9.501], [13.492, 12.269, 10.488]], "Sn": [[7.18, 12.953, 3.063], [0.127, 14.241, 8.94], [10.158, 12.191, 14.361], [7.892, 5.364, 12.594], [10.887, 5.851, 1.375], [5.995, 13.13, 12.221]]}}, "run_times": ["melt and quench on a learned NEP in LAMMPS, and an anneal on PET-MAD-S 1.6, 6 runs (100 atoms): 1,309 to 1,763 s each on 4 vCPUs (AMD EPYC).", "r²SCAN+rVV10 relaxation in VASP, 6 runs (100 atoms): 742 to 2,562 s each on 16 vCPUs (AMD EPYC, Intel Xeon).", "r²SCAN response to a field in VASP, 4 runs (100 atoms): 1,327 to 2,559 s each on 16 vCPUs (AMD EPYC).", "r²SCAN+rVV10 force constants in VASP, 4 runs (100 atoms): 474 to 680 s each on 16 vCPUs (AMD EPYC).", "r²SCAN+rVV10 elastic constants in VASP, 5 runs (100 atoms): 827 to 1,641 s each on 16 vCPUs (AMD EPYC, Intel Xeon).", "HSE06 levels in VASP, 4 runs (100 atoms): 163 to 297 s each on 16 vCPUs (AMD EPYC).", "r²SCAN optical spectrum in VASP, 4 runs (100 atoms): 445 to 762 s each on 16 vCPUs (AMD EPYC).", "r²SCAN+rVV10 elastic constants in VASP, with no result: 1,107 s on 16 vCPUs (AMD EPYC)."]}